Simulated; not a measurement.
{"formula": "Nb3In", "space_group": "P4/mmm", "property": "electric field gradients and quadrupole couplings", "method": {"name": "r²SCAN", "program": "dft", "known_error": "In our tests on 74 crystals, 83 quadrupole couplings of various elements lay typically 10% from the measured ones, and within 25% four times in five, though small ones can be far off."}, "notes": ["The gradients are for atoms at rest. Vzz is the tensor's principal value of largest size. A coupling is the size of eQVzz/h, for the isotope's tabulated quadrupole moment Q (Stone, IAEA, INDC(NDS)-0833, 2021). A site's number counts its element's sites in the structure's order.", "Spin–orbit coupling is left out, which can move the gradients at and beside In. In our tests it moved some heavy elements' by next to nothing, and Bi's in Bi₂Se₃ by over half."], "caution": "Some of these results are doubtful; see the notes after them.", "structure": {"cell": {"a": 3.435, "c": 6.39}, "sites": [["Nb", "1a", 0, 0, 0], ["Nb", "2h", 0.5, 0.5, 0.229], ["In", "1b", 0, 0, 0.5]], "relaxed_in": "r²SCAN", "starting_structure": "a calculated one from the Alexandria database"}, "values": {"sites": {"Nb1": {"Vzz_1e21_V_per_m2": 7.19, "asymmetry": 0.0, "isotope": "93Nb", "quadrupole_coupling_size_MHz": 55.6, "highest_NQR_line_MHz": 9.27}, "Nb2": {"Vzz_1e21_V_per_m2": -1.39, "asymmetry": 0.0, "isotope": "93Nb", "quadrupole_coupling_size_MHz": 10.8, "highest_NQR_line_MHz": 1.8}, "In": {"Vzz_1e21_V_per_m2": -6.61, "asymmetry": 0.0, "Vzz_axis": "along c (towards a neighbouring Nb)", "isotope": "115In", "quadrupole_coupling_size_MHz": 123, "highest_NQR_line_MHz": 20.6}}}, "ground_state": {"method": "r²SCAN", "program": "dft", "energy_above_hull_meV_per_atom": 0, "magnetic_order": "none"}, "notes_on_the_results": {"notes": ["By Löwdin's projections, In's p orbital along the axis of Vzz holds 0.88 electrons, and the two across it 0.79 each on average. These counts move charge from anions to cations, so they compare only between sites with like neighbours, and to about 0.03 electron. In our tests an imbalance of under 0.2 electron followed the gradient poorly.", "At Nb1 and Nb2, a coarser mesh of k-points may change the gradient by up to a quarter, or by 0.04 × 10²¹ V/m² where it is small."]}, "run_times": {"this_property": ["r²SCAN single point with electric field gradients (4 atoms, 12,696 k-points): 11 s on 16 vCPUs (AMD EPYC).", "r²SCAN single point with electric field gradients (4 atoms, 5,202 k-points): 14 s on 4 vCPUs (AMD EPYC).", "r²SCAN single point (4 atoms, 2,744 k-points): 10 s on 4 vCPUs (AMD EPYC).", "Together these used 4.5 vCPU-minutes."]}}